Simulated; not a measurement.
{"formula": "MoN2", "space_group": "P6_3/mmc", "property": "point defect", "of": {"defect": "P on N's site"}, "method": {"name": "r²SCAN supercell at one k-point, searched from several starting structures in PBEsol, corrected for its size, and set against HSE06's band edges", "program": "VASP 6.6.1, with our DFT code for the band edges and the permittivity, and pydefect 0.10.1 for the correction"}, "notes": ["Charges from +2 to −2 were calculated, in a supercell of 72 atoms whose images lie 9.7 Å apart. There, at one mean-value k-point, away from Γ, VASP relaxed twelve defect structures with PBEsol, and then, with r²SCAN, the best at each charge that the defect held. A relaxation stops, often at its first step in the second functional, once it is predicted to gain under 4 meV more in the first or 8 meV in the second, and that gain is counted. One that runs out of steps may have up to 50 meV left. The size correction (after Kumagai and Oba) uses a static permittivity of 13.0 to 17.4 by axis.", "An electron that might trap itself beside it wasn't sought. Only the nearest neighbours are listed, so longer bonds may be left out.", "The remaining notes are on the crystal's structure and ground state.", "The gap in r²SCAN is typically 20 to 30% too narrow, by our tests."], "caution": "Some of these results are doubtful; see the notes after them.", "values": {"host_band_gap_eV": 1.58, "stable_charges": [0], "transition_levels": [], "formation_energy_with_fermi_level_at_valence_band_top_eV": {"0": 2.76}, "formation_energy_with_fermi_level_in_mid_gap_eV": 2.76, "growth_for_these_energies": {"chemical_potentials_from_elements_at_0_K_eV": {"P": -1.12, "N": 0.0}, "in_equilibrium_with": ["the phases into which the crystal would decompose, in its place", "solid P₃N₅ from the Materials Project"]}}, "structure": {"cell": {"a": 2.912, "c": 7.715}, "sites": [["Mo", "2c", "1/3", "2/3", 0.25], ["N", "4e", 0, 0, 0.0893]], "relaxed_in": "r²SCAN", "starting_structure": "a calculated one from the Open Quantum Materials Database"}, "ground_state": {"method": "r²SCAN", "program": "our DFT code", "energy_above_hull_meV_per_atom": 32, "magnetic_order": "none"}, "notes_on_the_results": {"notes": ["Aligned by the mean electrostatic potential, HSE06's valence-band top lies 0.30 eV below r²SCAN's, and its conduction-band bottom 0.06 eV above r²SCAN's, whose gap is 1.23 eV with the supercell's settings. Unless it is said below, a deep level stays put while those edges move, so its depth changes by that edge's shift.", "The defect is neutral at every Fermi level, with no level in the gap.", "At a charge of 0, it has 1 N at 1.57 Å, where N had 1 N at 1.38 Å.", "By these energies the crystal can't form from N₂ at 1000 K and 1 bar (−1.03 eV for N), so, of the growths that its competing phases allow, the one that needs the least of that gas is taken, whether or not it is the best. These energies put the crystal 27 meV per atom above its competing phases of other formulas, which is within the functional's error, so it is taken as level with them, which narrows the chemical potentials' range or fixes them.", "The supercell's shape and volume were held, and the strain around this P reaches its images, so the formation energies may be too high or too low."], "on_the_method": {"known_error": "This sort of defect wasn't checked systematically, but donors' levels deeper than 0.1 eV were 0.4 eV from measured ones on average, and anion vacancies' 0.6 eV; formation energies were 0.5 eV off for Schottky and Frenkel pairs, nearly all in halides, and a like calculation of neutral oxygen vacancies was 0.8 eV off."}}, "run_times": {"this_property": ["Our DFT code, r²SCAN single point (6 atoms, 192 k-points): 5 s on 4 vCPUs (AMD EPYC).", "Our DFT code, HSE06 single point (6 atoms, 324 k-points): 10 s on 16 vCPUs (AMD EPYC).", "Our DFT code, r²SCAN single point with band energies (6 atoms, 400 k-points, bands at 4 k-points): 5 s on 4 vCPUs (AMD EPYC).", "Our DFT code, r²SCAN DFPT Γ-point phonons, permittivity and Born charges with their ground state (6 atoms, 484 k-points, further k-points of its own for the field's response): 13 s on 16 vCPUs (AMD EPYC).", "pydefect, finite-size charge corrections, 10 runs: 2 s each on 4 vCPUs (Intel Xeon), summing to 20 s.", "Its runs, timed or not, include those on the perfect crystal, and any on an element, but not those behind its hull of competing phases."]}}